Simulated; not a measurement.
{"formula": "Mg4ZrN4", "space_group": "P-1", "property": "point defect", "of": {"defect": "Zr vacancy"}, "method": {"name": "r²SCAN supercell at one k-point, searched from several starting structures in PBEsol, corrected for its size, and set against HSE06's band edges", "program": "VASP 6.6.1, with our DFT code for the band edges and the permittivity, and pydefect 0.10.1 for the correction"}, "notes": ["Charges from +4 to −4 were calculated, in a supercell of 72 atoms whose images lie 10.4 Å apart. There, at one mean-value k-point, away from Γ, VASP relaxed 78 defect structures with PBEsol, and then, with r²SCAN, the best at each charge that the defect held. A relaxation stops, often at its first step in the second functional, once it is predicted to gain under 4 meV more in the first or 8 meV in the second, and that gain is counted. One that runs out of steps may have up to 50 meV left. The size correction (after Kumagai and Oba) uses a static permittivity of 12.3 to 16.7 by axis.", "Aligned by the mean electrostatic potential, HSE06's valence-band top lies 0.59 eV below r²SCAN's, and its conduction-band bottom 0.04 eV below r²SCAN's, whose gap is 1.85 eV with the supercell's settings. Unless it is said below, a deep level stays put while those edges move, so its depth changes by that edge's shift.", "The remaining notes are on the crystal's structure and ground state.", "The gap in r²SCAN is typically 20 to 30% too narrow, by our tests."], "caution": "Some of these results are doubtful; see the notes after them.", "structure": {"cell": {"a": 5.596, "b": 5.639, "c": 8.385, "alpha": 70.53, "beta": 81.18, "gamma": 67.37}, "sites": [["Mg", "2i", 0.2175, 0.3341, 0.2824], ["Mg", "2i", 0.2402, 0.5535, 0.9287], ["Mg", "2i", 0.2445, 0.9963, 0.0808], ["Mg", "2i", 0.2572, 0.7359, 0.5003], ["Zr", "2i", 0.2306, 0.1092, 0.7172], ["N", "2i", 0.0056, 0.0846, 0.3043], ["N", "2i", 0.0219, 0.3168, 0.8826], ["N", "2i", 0.3465, 0.3388, 0.4947], ["N", "2i", 0.4952, 0.8009, 0.8993]], "relaxed_in": "r²SCAN", "starting_structure": "a calculated one from the Materials Project"}, "values": {"host_band_gap_eV": 2.41, "stable_charges": [4, 2, 1, -3, -4], "further_charges_may_be_stable": true, "transition_levels": [{"charges": "+4/+2", "above_valence_band_eV": 0.71, "below_conduction_band_eV": 1.7}, {"charges": "+2/+1", "above_valence_band_eV": 1.34, "below_conduction_band_eV": 1.06}, {"charges": "+1/-3", "above_valence_band_eV": 1.99, "below_conduction_band_eV": 0.42}, {"charges": "-3/-4", "above_valence_band_eV": 2.4, "below_conduction_band_eV": 0.01}], "formation_energy_with_fermi_level_at_valence_band_top_eV": {"+4": 0.85, "+3": 1.61, "+2": 2.27, "+1": 3.61, "0": 5.69, "-1": 7.6, "-2": 9.9, "-3": 11.55, "-4": 13.95}, "formation_energy_with_fermi_level_in_mid_gap_eV": 4.68, "growth_for_these_energies": {"favours_the_defect": "most", "chemical_potentials_from_elements_at_0_K_eV": {"Zr": -3.53}, "in_equilibrium_with": ["the phases into which the crystal would decompose, in its place", "N₂ gas at 1000 K and 1 bar", "solid Mg₃N₂ from the Materials Project", "solid MgZrN₂ from the Materials Project"]}, "opposite_growth": {"chemical_potentials_from_elements_at_0_K_eV": {"Zr": -1.83}, "in_equilibrium_with": ["the phases into which the crystal would decompose, in its place", "elemental Mg", "solid Mg₃N₂ from the Materials Project", "solid MgZrN₂ from the Materials Project"], "adds_to_formation_energy_eV": 1.7}, "unpaired_electrons": {"+4": 0, "+2": 0, "+1": 1, "-3": 1, "-4": 0}, "capture_of_a_carrier": {"charge_before": 1, "captures": "hole", "zero_phonon_line_eV": 1.34, "relaxation_energy_eV": 0.49, "mean_phonon_energy_meV": null, "huang_rhys_factor": null, "classical_barrier_to_nonradiative_capture_eV": null, "emission_peak_if_radiative_eV": 0.85, "emission_width_at_300_K_eV": 0.45}}, "ground_state": {"method": "r²SCAN", "program": "our DFT code", "energy_above_hull_meV_per_atom": 115, "magnetic_order": "none"}, "notes_on_the_results": {"notes": ["The level (+4/+2) takes more than one electron at once, but there the charge +3 lies 0.05 eV higher, so near that a negative U isn't shown. The level (+1/−3) takes more than one electron at once (negative U), and there the charge 0 lies 0.10 eV higher, −1 lies 0.02 eV higher and −2 lies 0.33 eV higher.", "At a charge of −4, one N atom nearby moves 1.8 Å away from the site, and then has 5 Mg at 2.02 to 2.28 Å. At a charge of −3, with one unpaired electron and 82% of the atoms' spin on two N, one N atom nearby moves 1.8 Å away from the site, and then has 5 Mg at 2.12 to 2.38 Å and 1 N at 2.52 Å. At a charge of +1, with one unpaired electron and 46% of the atoms' spin on three N and one Mg, one N atom nearby moves 3.3 Å, into the empty site, and then has 1 N at 1.34 Å, while one other N atom moves 2.1 Å, and 3 atoms have between them formed 2 N–N bonds of 1.35 Å. At a charge of +2, one N atom nearby moves 1.8 Å, into the empty site, and then has 2 N at 1.31 to 1.35 Å, while 2 other N atoms move 0.9 to 1.0 Å. At a charge of +4, one N atom nearby moves 2.4 Å, into the empty site, and then has 3 N at 1.32 to 1.41 Å.", "These energies put the crystal 115 meV per atom above its competing phases of other formulas, so it is taken as level with them, which narrows the chemical potentials' range or fixes them.", "At a charge of +1 the defect can capture a hole from the valence-band top, which frees 1.34 eV. The atoms then rearrange, by 13.1 amu^½ Å in mass-weighted distance, and give 0.49 eV to phonons, so the emission peaks at 0.85 eV. Of that relaxation, 0.18 eV is the correction for the cell's size, mostly for the ions' polarisation beyond it. The motion and its forces are only those within the cell. An atom moves by 1.5 Å or more, so that distance is too long if a like site lies nearer. By the forces that set off that motion, the phonons' mean energy is 60 meV, and so the Huang–Rhys factor is 8.2. That makes the band 0.40 eV wide at half its height in the cold, and 0.45 eV at 300 K. The two states' parabolas cross 0.36 eV up, which is the classical barrier to capture without light. Any error in HSE06's gap passes into these energies. One pair of parabolas doesn't describe so long a move, so the phonons' energy, the Huang–Rhys factor and the barrier can't be trusted. The hole is taken from its band's edge, though by this method it first traps itself in this crystal, by 0.36 eV, which would lower the zero-phonon line by as much. In our tests in GaN, this method's emission peaks were 0.15 to 0.9 eV too low.", "At a charge of −2 or above, the vacancy's holes can bond the anions around it in many ways. So further starting structures brought those anions together, or moved one towards the empty site. The most promising new structures, if any, were also relaxed in r²SCAN, and count where it finds them clearly lower. A still lower one isn't ruled out. That near the conduction-band bottom, and at so high a charge, (−3/−4) may not lie in the gap at all, given the error of the correction for the cell's size.", "N₂ is taken as no richer than at 1000 K and 1 bar, and all else is at 0 K. No growth is in equilibrium with so unstable a crystal. Its own atoms' chemical potentials are on average 0.12 eV higher than those that are used, and one element's may be many times that, which would shift the formation energies, but not the levels.", "The size correction reaches 3.4 eV, so the energy at a charge of −3 and −4 is less sure. At a charge of +4 it has in effect become N on Zr's site beside a vacancy of N. No barrier to that change was calculated, so a plain vacancy may persist, with other levels. Only the nearest neighbours are listed, so longer bonds may be left out. HSE06 often makes so wide a gap too narrow, by a few tenths of an eV or, in the widest, by over 2 eV, so levels may lie further from one edge or both than is given, and one just inside the true gap may be missed. The edges' error also passes into the formation energies of charged states, and of those with a shallow or localised carrier."], "on_the_method": {"known_error": "This sort of defect wasn't checked systematically, but donors' levels deeper than 0.1 eV were 0.4 eV from measured ones on average, and anion vacancies' 0.6 eV; formation energies were 0.5 eV off for Schottky and Frenkel pairs, nearly all in halides, and a like calculation of neutral oxygen vacancies was 0.8 eV off."}}, "run_times": {"this_property": ["Our DFT code, r²SCAN single point (18 atoms, 48 k-points): 8 s on 4 vCPUs (AMD EPYC 9R45).", "Our DFT code, HSE06 single point with band energies (18 atoms, 48 k-points, bands at 2 k-points): 1.9 min on 16 vCPUs (AMD EPYC).", "Our DFT code, r²SCAN single point with band energies (18 atoms, 90 k-points, bands at 4 k-points): 8 s on 16 vCPUs (AMD EPYC).", "Our DFT code, r²SCAN DFPT Γ-point phonons, permittivity and Born charges with their ground state (18 atoms, 75 k-points, further k-points of its own for the field's response): 71 s on 16 vCPUs (AMD EPYC).", "pydefect, finite-size charge corrections, 83 runs: 1 to 3 s each on 4 vCPUs, summing to 3.1 min.", "Its runs, timed or not, include those on the perfect crystal, and any on an element, but not those behind its hull of competing phases."]}}